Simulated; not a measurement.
{"formula": "Cd2OS", "space_group": "Pnma", "property": "orbital make-up of the electronic states", "method": {"name": "r²SCAN, with Löwdin's projections of the states", "program": "our DFT code", "known_error": "In our tests on 61 crystals, our DFT code and VASP agreed within 0.05 eV on a centre and 1 point on a share nine times in ten, but another choice of orbitals often changes a share by 10 to 60% of itself, and typically moves a centre by 0.1 eV, or by 0.3 for an early metal's d and 0.7 for a metal's p."}, "notes": ["Our DFT code projects the states on free atoms' orbitals, made orthogonal by Löwdin's method, and our own script averages over energy, so counts and shares are approximate.", "A shell's centre is the mean energy of the middle 80% of its filled states, over all its element's atoms, and its marks are the means around their 10% and 90% points. Its count includes its share of the bonds, so a formally empty shell has one too.", "What a shell has below the lowest energy that is counted, as in the 2s bands of N, O and F, is left out, so its count can be short.", "In our tests against measurement (in arXiv:1505.05245 and arXiv:2007.11150), r²SCAN put the d states of Zn and Cd 1.6 to 3.2 eV too high.", "Energies are from the valence-band top, and states are counted down to −12 eV, or −17 for Cd 4d. A shell may have gaps between its marks, so its centre is a mean and needn't be a level. Weight in a distant band can pull a mark far out, and the centre too.", "The shares of the highest filled and the lowest empty state are means over any states that are degenerate with them. Those within 0.3 eV can differ, since a flatter band nearby can outweigh that state.", "The remaining notes are on the crystal's structure and ground state.", "The gap of an oxide of Zn, Cd, In or tetravalent Sn in r²SCAN is often half the real one."], "caution": "Some of these results are doubtful; see the notes after them.", "structure": {"cell": {"a": 5.915, "b": 3.706, "c": 13.819}, "sites": [["Cd", "4c", 0.1517, 0.25, 0.1844], ["Cd", "4c", 0.2916, 0.25, 0.9168], ["O", "4c", 0.2802, 0.25, 0.3292], ["S", "4c", 0.2343, 0.25, 0.5678]], "relaxed_in": "r²SCAN", "starting_structure": "a calculated one from the Open Quantum Materials Database"}, "values": {"filled_shells": {"Cd 4d": {"electrons_per_atom": 9.9, "centre_eV": -7.45, "lower_mark_eV": -7.9, "upper_mark_eV": -6.5}, "O 2p": {"electrons_per_atom": 5.3, "centre_eV": -2.42, "lower_mark_eV": -5.8, "upper_mark_eV": -0.9}, "S 3p": {"electrons_per_atom": 5.2, "centre_eV": -2.06, "lower_mark_eV": -5.1, "upper_mark_eV": -0.6}}, "shares_within_0.3_eV_of_the_valence_band_top_percent": {"S 3p": 77, "O 2p": 14, "Cd 4d": 7, "the rest": 2}, "shares_within_0.3_eV_of_the_conduction_band_bottom_percent": {"S 3p": 8, "O 2p": 4, "Cd 4d": 1, "the rest": 88}, "shares_of_the_highest_filled_state_percent": {"S 3p": 70, "O 2p": 20, "Cd 4d": 8, "the rest": 1}, "shares_of_the_lowest_empty_state_percent": {"S 3p": 1, "O 2p": 1, "the rest": 98}}, "ground_state": {"method": "r²SCAN", "program": "our DFT code", "energy_above_hull_meV_per_atom": 101, "magnetic_order": "none"}, "notes_on_the_results": {"notes": ["At the conduction-band bottom the band is so light that few k-points lie near it, so the shares within 0.3 eV of it may be off by 10 points.", "The rest of the states lies in shells that aren't named, such as most elements' outer s, or in no orbital, as between the atoms. At the conduction-band bottom it is so large that the named shells are a poor description. Most metals' empty p shells aren't projected on, so their neighbours' counts and shares take in part of that weight.", "The remaining notes are on the crystal's structure and ground state.", "Another structure of this formula, one from Alexandria in space group I-42d, lies 29 meV per atom below the crystal."]}, "run_times": {"this_property": ["Our DFT code, r²SCAN single point with density of states (16 atoms, 120 k-points, 600-point k-mesh for the density of states): 31 s on 16 vCPUs (Intel Xeon)."]}}